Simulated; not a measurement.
{"molecule": "W(O)H", "what": "The cross section and rate for the ionisation of hydridooxotungsten by electrons, with its polarisability, in the gas", "formula": "HOW", "about": "Each species is calculated as one molecule in vacuum, in its lowest form found. Molecules are chosen to fill series, and some have never been made.", "series": ["The ions of M(O)H, in the gas", "The ions of W(O)X, in the gas", "The ions of WOₙH, in the gas", "The ions of W(O)Hₙ, in the gas"], "method": {"structure": "The lowest form found of the neutral, a quartet, from starts that the learned potential OrbMol-v2 proposed. It was relaxed in ωB97X-D3(BJ), in PySCF.", "cross_section": "The binary-encounter-Bethe (BEB) model of Kim and Rudd (Phys. Rev. A 50, 3954), a formula with no fitted constant, on the binding and kinetic energies of Hartree–Fock orbitals from PySCF 2.15.1. Those are in def2-TZVP. The level with the largest share (96%) of the orbital that ωB97X-D3(BJ)'s ion lacks is moved to ωB97M-V's vertical ionisation energy, as is any that lies above that, and the others keep Hartree–Fock's energies, which are often too deep. The rates depend strongly on those levels, so they're rougher than the peak. It's the total over all the ions that a collision gives, but leaves out excitation followed by autoionisation. Orbitals of like energies are listed together. Atoms beyond Ne have that basis uncontracted, and SBKJC core potentials, after Huo and Kim (Chem. Phys. Lett. 319, 576). Ionisation from those cores is left out.", "on_G₀W₀'s_levels": "The same sum, on ωB97X-D3(BJ)'s orbitals in that basis, with their binding energies from PySCF's G₀W₀ (density-fitted, by analytic continuation), and with no level moved. Each estimates a band of the photoelectron spectrum, without spin–orbit coupling, though beyond about 20 eV a real band often breaks up into satellites. Levels that DFT puts deeper than 40 eV only keep DFT's energies, and are marked so. A level's make-up is Löwdin's, in the free atoms' orbitals. Each spin has levels of its own, which only roughly stand for the ion's multiplets.", "dipole_and_polarisability": "ωB97M-V without its VV10 term, in PySCF, with all electrons in x2c-TZVPPall and diffuse functions. The polarisability is the electronic part alone, from the dipole in small static fields."}, "checks_against_measurements": ["On 1 measured peak cross section of a transition metal's compound, BEB on Hartree–Fock's levels is off by 0.30 Å² (2.0%), but that is too few to judge. BEB on G₀W₀'s levels is off by 9.7%.", "The rates, and the cross sections away from the peak, aren't checked.", "On 23 measured first photoelectron bands of transition metals' compounds (mostly closed shells), G₀W₀ is off by a mean of 0.25 eV (2.6%) and at most 0.7 eV, which passes the limit of 5% that was set beforehand. Their deeper levels aren't checked.", "On 16 measured polarisabilities (of hydrides, halides, three metallocenes and OsO4), ωB97M-V is off by a mean of 0.31 Å³ (3.6%), which passes the limit of 6% that was set beforehand, as do its trends. It had no case like this one, so this counts as unchecked."], "vertical_ionisation_energy_eV": {"ωB97M-V": 8.39, "PBE0-D3(BJ)": 8.43, "r²SCAN-D4": 8.42, "B2GP-PLYP-D3(BJ)": 8.23, "CCSD(T)": 8.24}, "Hartree–Fock_orbitals_[binding_eV,kinetic_eV,electrons]": [[9.0, 30.5, 1, "moved to the ionisation energy"], [10.8, 36.8, 1], [11.2, 44.9, 1], [12.3, 21.9, 1], [12.8, 27.9, 1], [12.9, 46.1, 1], [14.4, 52.6, 1], [15.0, 55.2, 2], [15.2, 58.8, 1], [15.5, 65.6, 1], [32.6, 80.5, 1], [34.3, 84.3, 1], [51.6, 51.2, 2], [54.3, 49.3, 1], [56.8, 49.1, 3], [93.2, 36.9, 1], [96.2, 36.2, 1], [559.9, 794.6, 2]], "BEB_cross_section_Å²": {"10 eV": 0.169, "12 eV": 0.469, "15 eV": 1.3, "20 eV": 2.91, "30 eV": 4.9, "50 eV": 6.34, "70 eV": 6.66, "100 eV": 6.51, "200 eV": 5.28, "500 eV": 3.17, "1000 eV": 1.94}, "its_peak": {"eV": 75, "Å²": 6.67}, "BEB_rate_coefficient_for_Maxwellian_electrons_m³_per_s": {"kT = 2 eV": {"value": 2.7e-16, "with_the_methods'_highest_and_lowest_ionisation_energies": [2.7e-16, 2.9e-16]}, "kT = 3 eV": {"value": 1.9e-15, "with_the_methods'_highest_and_lowest_ionisation_energies": [1.9e-15, 2e-15]}, "kT = 5 eV": {"value": 1.1e-14, "with_the_methods'_highest_and_lowest_ionisation_energies": [1.1e-14, 1.1e-14]}, "kT = 10 eV": {"value": 5.1e-14, "with_the_methods'_highest_and_lowest_ionisation_energies": [5.1e-14, 5.2e-14]}}, "on_G₀W₀'s_levels": {"G₀W₀_levels_[binding_eV,kinetic_eV,electrons,make-up]": [[8.2, 33.5, 1, "41% W 5d, 25% W 6s"], [9.3, 43.9, 1, "99% W 5d"], [9.5, 36.6, 1, "73% W 5d, 23% W 6s"], [11.3, 26.6, 1, "56% H 1s, 20% O 2p"], [11.9, 27.1, 1, "47% H 1s"], [13.1, 53.9, 3, "71% O 2p, 26% W 5d"], [13.4, 61.0, 2, "68% O 2p, 20% W 5d"], [13.7, 51.5, 1, "56% O 2p, 30% W 5d"], [28.3, 83.8, 2, "82% O 2s"], [47.9, 50.7, 2, "100% W 5p", "DFT's"], [50.2, 49.5, 4, "97% W 5p", "DFT's"], [85.1, 37.1, 2, "98% W 5s", "DFT's"], [523.5, 793.9, 2, "100% O 1s", "DFT's"]], "BEB_cross_section_Å²": {"10 eV": 0.266, "12 eV": 0.784, "15 eV": 1.96, "20 eV": 3.79, "30 eV": 5.93, "50 eV": 7.44, "70 eV": 7.75, "100 eV": 7.51, "200 eV": 6.02, "500 eV": 3.58, "1000 eV": 2.19}, "its_peak": {"eV": 72, "Å²": 7.75}, "BEB_rate_coefficient_for_Maxwellian_electrons_m³_per_s": {"kT = 2 eV": 4.1e-16, "kT = 3 eV": 2.7e-15, "kT = 5 eV": 1.4e-14, "kT = 10 eV": 6.4e-14}, "agreement": "Its first level, at 8.23 eV, is 2% below ωB97M-V's vertical ionisation energy without its spin–orbit shift. Its peak is 16% above that on Hartree–Fock's levels, and its rate at kT = 3 eV is 44% above theirs."}, "in_ωB97M-V": {"dipole_moment_D": 2.65, "mean_polarisability_Å³": 7.73}, "atoms_in_ωB97X-D3(BJ)_Å": "W 0.000 0.000 0.000; O -0.278 -1.651 0.147; H 1.379 0.776 0.776", "run_times": ["ωB97X-D3(BJ) relaxations of a neutral species, with its vibrations, and its single points in four functionals and with spin–orbit coupling, and its ions at that structure, its Hartree–Fock orbitals and its dipole in small fields, in PySCF (3 atoms): 371 s on 4 vCPUs (AMD EPYC).", "ωB97X-D3(BJ) single points of a neutral and its cation, with the neutral's Hartree–Fock orbitals and G0W0 levels, in PySCF (3 atoms): 11 s on 4 vCPUs (AMD EPYC)."]}